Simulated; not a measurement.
{"formula": "Ti3AuH3", "space_group": "Pm-3n", "property": "relaxed structure and formation energy", "method": {"name": "r²SCAN", "program": "our DFT code", "known_error": "On compounds other than oxides and halides in our tests, it missed measured formation enthalpies by 0.06 eV per atom and volumes by 1.6% on average. Its competing phases and elements may have used any of our builds. Put on one zero, their energies agreed within 0.13 meV per atom in nine of ten, but about one magnetic run in fifty ended in another state."}, "notes": ["A learned potential took the relaxation's first steps, and DFT finished it. No distortion of lower symmetry was looked for, except any that an order of spins or orbitals brings, so the crystal may be unstable against one.", "The values with spin–orbit coupling rest on a further run, with no atom moved. All the others leave it out. In our tests on six compounds, our DFT code and VASP differed by 0.01 eV per atom on average in the coupling's effect on the formation energy.", "The hull is built from a list of measured and predicted phases of these elements, in the same method. Most of those were relaxed by a learned potential and then loosely by DFT, which in a few left the potential's cell as it was.", "In our tests the cohesive energies of 22 transition metals missed by 0.4 eV per atom on average, and a compound carries its elements' errors in proportion.", "The states at the Fermi level are averaged over about 0.1 eV.", "The formation energy leaves out zero-point energy, which matters with so much hydrogen.", "The formation energy is relative to ω-Ti (lower in r²SCAN than its usual form), fcc Au and H₂ molecules.", "Our list of phases has no other structure of this formula, so none was compared."], "values": {"formation_energy_eV_per_atom": -0.508, "energy_above_hull_meV_per_atom": 0, "cohesive_energy_eV_per_atom": 4.01, "band_gap_eV": 0.0, "states_at_fermi_level_per_eV_per_atom": 0.34, "unenhanced_sommerfeld_coefficient_mJ_per_K2_per_mol_of_atoms": 0.81, "density_g_per_cm3": 7.8, "volume_Å3_per_atom": 10.45, "magnetic_order": "none", "formation_energy_with_spin_orbit_eV_per_atom": -0.523, "band_gap_with_spin_orbit_eV": 0.0, "states_at_fermi_level_with_spin_orbit_per_eV_per_atom": 0.34, "dimensions_of_bonding": 3, "is_polar": false, "nearest_neighbours_Å": {"Ti–H": 1.86, "Ti–Au": 2.95}, "neighbours": {"Ti": "4 H at 1.86 Å, 10 Ti (2 at 2.63 and 8 at 3.23 Å) and 4 Au at 2.95 Å [TiH₄ tetrahedron, angles 90 to 120°]", "Au": "12 Ti at 2.95 Å", "H": "4 Ti at 1.86 Å"}, "lowest_mixture_of_other_formulas": [{"formula": "TiH2", "space_group": "I4/mmm", "share_of_atoms": 0.643, "formation_energy_eV_per_atom": -0.544, "structure_is_from": "the Materials Project"}, {"formula": "TiAu", "space_group": "Pmma", "share_of_atoms": 0.214, "formation_energy_eV_per_atom": -0.478, "structure_is_from": "the Materials Project"}, {"formula": "Ti3Au", "space_group": "Pm-3n", "share_of_atoms": 0.143, "formation_energy_eV_per_atom": -0.387, "structure_is_from": "the Materials Project"}], "energy_above_that_mixture_meV_per_atom": 0}, "structure": {"cell": {"a": 5.269}, "sites": [["Ti", "6c", 0.25, 0, 0.5], ["Au", "2a", 0, 0, 0], ["H", "6d", 0.25, 0.5, 0]], "relaxed_in": "r²SCAN", "before_relaxation": {"source": "a calculated one from the Materials Project", "space_group": "Pm-3n", "cell": {"a": 5.274}, "sites": [["Ti", "6c", 0.25, 0, 0.5], ["Au", "2a", 0, 0, 0], ["H", "6d", 0.25, 0.5, 0]]}}, "notes_on_the_results": {"notes": ["Through its 4 H, Ti shares edges with 2 Ti, and corners with 8 Ti (Ti–H–Ti 120°). That count leaves out Au.", "The relaxed crystal is itself among the listed phases, one from the Materials Project, and the Materials Project or the COD lists a sample in its space group.", "No lower state came from starting with parallel or opposed spins."]}, "run_times": {"relaxation_and_ground_state": ["Our DFT code, r²SCAN single point, 8 runs (14 atoms): from 8 s (256 k-points, light settings) to 24 s (256 k-points, spin-polarised, light settings) on 4 vCPUs (AMD EPYC), summing to 1.9 min.", "Our DFT code, r²SCAN single point, 3 runs (28 atoms, 128 k-points, spin-polarised, light settings): 13 to 19 s each on 16 vCPUs (AMD EPYC), summing to 51 s.", "Our DFT code, r²SCAN relaxation (14 atoms, 256 k-points, 4 steps): 12 s on 4 vCPUs (AMD EPYC).", "Our DFT code, r²SCAN single point with band energies (14 atoms, 500 k-points, bands at 78 k-points): 15 s on 4 vCPUs (AMD EPYC).", "Our DFT code, r²SCAN single point with density of states (14 atoms, 128 k-points, 1,024-point k-mesh for the density of states): 9 s on 4 vCPUs (AMD EPYC).", "Our DFT code, r²SCAN+SOC single point with density of states (14 atoms, 128 k-points, 1,024-point k-mesh for the density of states): 10 s on 16 vCPUs (AMD EPYC).", "Together these used 26 vCPU-minutes."]}}